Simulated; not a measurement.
{"formula": "AgCu2Cl6", "space_group": "P-1", "property": "relaxed structure and formation energy", "method": {"name": "r²SCAN+U+rVV10 (U = 3 eV on Cu)", "program": "dft", "known_error": "On oxides, oxysalts and halides of mono- and divalent Cu in our tests, each left out of the fit of its elements' energies, it missed measured formation enthalpies by 0.02 eV per atom on average. Its competing phases and elements may have used any of our builds. Put on one zero, their energies agreed within 0.13 meV per atom in nine of ten, but about one magnetic run in fifty ended in another state."}, "notes": ["The hull is built from a list of measured and predicted phases of these elements, in the same method. Most of those were relaxed by a learned potential and then loosely by DFT, which in a few left the potential's cell as it was.", "The energies of the metals with a U, and of O₂, F₂ and Cl₂, each have a shift that is fitted to measured formation enthalpies.", "A label such as Cl1 counts that element's sites, in the structure's order.", "The formation energy is relative to fcc Ag, Cu's fitted energy and Cl₂'s fitted energy.", "Our list of phases has no other structure of this formula, so none was compared.", "r²SCAN+U+rVV10 can choose the wrong magnetic order, or give one to a crystal that really has none.", "Where Cu is beyond divalent, the gap and the moments can be false: r²SCAN with a U gave both to LaCuO₃, whose films are paramagnetic metals (Wang et al., arXiv:2504.07369, 2025)."], "caution": "Some of these results are doubtful; see the notes after them.", "structure": {"cell": {"a": 5.978, "b": 6.159, "c": 6.292, "alpha": 84.47, "beta": 71.89, "gamma": 65.22}, "sites": [["Ag", "1a", 0, 0, 0], ["Cu", "2i", 0.162, 0.6683, 0.4895], ["Cl", "2i", 0.041, 0.4032, 0.7284], ["Cl", "2i", 0.2683, 0.9392, 0.2483], ["Cl", "2i", 0.3733, 0.7155, 0.7167]], "relaxed_in": "r²SCAN+U+rVV10 (U = 3 eV on Cu)", "before_relaxation": {"source": "a calculated one from the Alexandria database", "space_group": "P-1", "cell": {"a": 6.359, "b": 6.488, "c": 6.569, "alpha": 83.81, "beta": 69.8, "gamma": 66.29}, "sites": [["Ag", "1a", 0, 0, 0], ["Cu", "2i", 0.1742, 0.6526, 0.4715], ["Cl", "2i", 0.0243, 0.4264, 0.7206], ["Cl", "2i", 0.2771, 0.8907, 0.22], ["Cl", "2i", 0.3389, 0.7284, 0.6914]]}}, "values": {"formation_energy_eV_per_atom": -0.646, "energy_above_hull_meV_per_atom": 20, "band_gap_eV": 0.28, "gap_is_direct": false, "least_direct_gap_eV": 1.13, "density_g_per_cm3": 3.72, "volume_Å3_per_atom": 22.2, "magnetic_order": "ferromagnetic", "kind_of_order_is_decided_in_this_method": true, "net_moment_μB_per_formula_unit": 3.0, "dimensions_of_bonding": 3, "is_polar": false, "nearest_neighbours_Å": {"Cu–Cl": 2.27, "Ag–Cl": 2.47}, "neighbours": {"Ag": "6 Cl (4 at 2.47 and 2 at 2.93 Å) [AgCl₆ octahedron, uneven bonds, angles 75 to 105°]", "Cu": "6 Cl (4 at 2.27 to 2.30 and 2 at 2.80 to 2.85 Å) [CuCl₆ octahedron, uneven bonds, angles 84 to 98°]", "Cl1": "2 Cu at 2.27 and 2.30 Å (94° apart) and 1 Ag at 2.93 Å", "Cl2": "2 Cu at 2.30 and 2.85 Å and 1 Ag at 2.47 Å", "Cl3": "2 Cu at 2.29 and 2.80 Å and 1 Ag at 2.47 Å"}, "shortest_distances_of_other_pairs_Å": {"Cu–Cu": 3.35, "Ag–Cu": 3.62}, "lowest_mixture_of_other_formulas": [{"formula": "CuCl2", "space_group": "C2/m", "share_of_atoms": 0.667, "formation_energy_eV_per_atom": -0.754, "structure_is_from": "the Materials Project"}, {"formula": "Ag3Cl5", "space_group": "C2/m", "share_of_atoms": 0.296, "formation_energy_eV_per_atom": -0.551, "structure_is_by_analogy": true}, {"formula": "Cl2", "share_of_atoms": 0.037}], "energy_above_that_mixture_meV_per_atom": 20}, "notes_on_the_results": {"notes": ["DFT reaches this structure both by itself and after a learned potential has taken the relaxation's first steps. No distortion of lower symmetry was looked for, except any that an order of spins or orbitals brings, so the crystal may be unstable against one.", "Through its 6 Cl, Ag shares edges with 4 Cu, and corners with 4 Cu. Through its 6 Cl, Cu shares edges with 2 Ag and 3 Cu, and corners with 2 Ag.", "The strongest bonds, judged by their lengths, form a three-dimensional network, which would be layers without the Cu–Cl bonds of 2.80 Å or more.", "Occupations of the d shells' natural orbitals, out of 1 for each spin, with U = 3 eV on Cu: Cu, majority 1.00 × 3, 0.99 × 2 and minority 1.00 × 3, 0.98, 0.48.", "The electrons with a U may settle in several states, and this is the lowest that a search found in this cell.", "The band gap runs from the top of the valence bands at the zone-boundary point k = (0.5, 0, 0) in the majority spin to the bottom of the conduction bands at a point near k = (0.1, −0.35, 0.44) in the other. The least direct gap within one spin lies at a point near k = (0.23, −0.06, 0.39). Here k is in the reciprocal axes of the conventional cell.", "The crystal has moments on Ag, which has no U, and in our tests on such compounds so narrow a gap in r²SCAN+U+rVV10 was typically a seventh of HSE06's."]}, "run_times": {"relaxation_and_ground_state": ["The learned potential PET-MAD, first guess at the structure, which DFT may not use (9 atoms): 14 s on 4 vCPUs (Intel Xeon).", "r²SCAN+U+rVV10 single point, 7 runs (9 atoms): from 12 s to 20 s (both of those: 48 k-points, spin-polarised) on 4 vCPUs, summing to 1.9 min.", "r²SCAN+U+rVV10 single point, 28 runs (spin-polarised): from 5 s (9 atoms, 72 k-points, light settings) to 29 s (9 atoms, 288 k-points) on 16 vCPUs, summing to 5.1 min.", "r²SCAN+U+rVV10 search for the lowest filling of the orbitals, 3 runs (9 atoms, spin-polarised, light settings): from 30 s (18 k-points) to 3.2 min (12 k-points) on 4 vCPUs (Intel Xeon), summing to 6.9 min.", "r²SCAN+U+rVV10 relaxation, 7 runs (spin-polarised): from 6 s (9 atoms, 60 k-points, 2 steps) to 64 s (18 atoms, 105 k-points, 5 steps) on 16 vCPUs, summing to 2.4 min.", "r²SCAN+U+rVV10 single point with band energies, 3 runs (9 atoms, 210 k-points, spin-polarised): from 17 s (bands at 53 k-points) to 55 s (bands at 323 k-points) on 16 vCPUs (Intel Xeon), summing to 97 s.", "Together these used 3.0 vCPU-hours."]}}